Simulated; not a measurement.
{"formula": "Cu5Zn4Te3O18", "space_group": "C2/c", "property": "electric field gradients and quadrupole couplings", "method": {"name": "r²SCAN+U (U = 3 eV on Cu)", "program": "dft", "known_error": "In our tests on 74 crystals, none a known magnet or with a U, 83 quadrupole couplings lay typically 10% from the measured ones, but small ones can be far off, and in four salts with nearly degenerate d orbitals Fe's Mössbauer splittings were mostly 1.6 to 3 times too large."}, "notes": ["The gradients are for atoms at rest. Vzz is the tensor's principal value of largest size. A coupling is the size of eQVzz/h, for the isotope's tabulated quadrupole moment Q (Stone, IAEA, INDC(NDS)-0833, 2021). A site's number counts its element's sites in the structure's order.", "Spin–orbit coupling is left out, which can move the gradients at and beside Te. In our tests it moved some heavy elements' by next to nothing, and Bi's in Bi₂Se₃ by over half.", "The gradients are those of the magnetic state, whose order, uneven filling of the orbitals or slight distortion can give a site a gradient or an asymmetry that the structure's symmetry forbids. Where it makes a site's atoms differ, the largest is given. An NQR line leaves out the hyperfine field of that order, which would split it.", "The remaining notes are on the crystal's structure and ground state.", "In our tests on ten oxides and oxychlorides of divalent Cu, the gap in r²SCAN with a U missed measured ones by 0.4 eV on average, and was from 1.0 too narrow to 0.4 too wide.", "r²SCAN+U can choose the wrong magnetic order, or give one to a crystal that really has none."], "caution": "Some of these results are doubtful; see the notes after them.", "values": {"sites": {"Cu1": {"Vzz_1e21_V_per_m2": 24.6, "asymmetry": 0.04, "Vzz_axis": "towards a neighbouring O", "isotope": "63Cu", "quadrupole_coupling_size_MHz": 131, "highest_NQR_line_MHz": 65.4}, "Cu2": {"Vzz_1e21_V_per_m2": -19.2, "asymmetry": 0.18, "Vzz_axis": "at 82° to its shortest bond (to O)", "isotope": "63Cu", "quadrupole_coupling_size_MHz": 102, "highest_NQR_line_MHz": 51.3}, "Cu3": {"Vzz_1e21_V_per_m2": -18.4, "asymmetry": 0.76, "Vzz_axis": "at 80° to its shortest bond (to O)", "isotope": "63Cu", "quadrupole_coupling_size_MHz": 97.9, "highest_NQR_line_MHz": 53.4}, "Zn1": {"Vzz_1e21_V_per_m2": -3.29, "asymmetry": 0.97, "isotope": "67Zn", "quadrupole_coupling_size_MHz": 9.71, "highest_NQR_line_MHz": 2.58}, "Zn2": {"Vzz_1e21_V_per_m2": 5.1, "asymmetry": 0.89, "isotope": "67Zn", "quadrupole_coupling_size_MHz": 15.1, "highest_NQR_line_MHz": 4.05}, "Te1": {"Vzz_1e21_V_per_m2": 10.4, "asymmetry": 0.91}, "Te2": {"Vzz_1e21_V_per_m2": 5.47, "asymmetry": 0.41}, "O1": {"Vzz_1e21_V_per_m2": 6.4, "asymmetry": 0.76, "isotope": "17O", "quadrupole_coupling_size_MHz": 3.96, "highest_NQR_line_MHz": 1.09}, "O2": {"Vzz_1e21_V_per_m2": 9.97, "asymmetry": 0.32, "isotope": "17O", "quadrupole_coupling_size_MHz": 6.17, "highest_NQR_line_MHz": 1.81}, "O3": {"Vzz_1e21_V_per_m2": 12.7, "asymmetry": 0.75, "isotope": "17O", "quadrupole_coupling_size_MHz": 7.88, "highest_NQR_line_MHz": 2.17}, "O4": {"Vzz_1e21_V_per_m2": 12.4, "asymmetry": 0.4, "isotope": "17O", "quadrupole_coupling_size_MHz": 7.65, "highest_NQR_line_MHz": 2.23}, "O5": {"Vzz_1e21_V_per_m2": 11.4, "asymmetry": 0.85, "isotope": "17O", "quadrupole_coupling_size_MHz": 7.07, "highest_NQR_line_MHz": 1.92}, "O6": {"Vzz_1e21_V_per_m2": 11.2, "asymmetry": 0.85, "isotope": "17O", "quadrupole_coupling_size_MHz": 6.94, "highest_NQR_line_MHz": 1.88}, "O7": {"Vzz_1e21_V_per_m2": 9.57, "asymmetry": 0.48, "isotope": "17O", "quadrupole_coupling_size_MHz": 5.93, "highest_NQR_line_MHz": 1.71}, "O8": {"Vzz_1e21_V_per_m2": 11.0, "asymmetry": 0.53, "isotope": "17O", "quadrupole_coupling_size_MHz": 6.79, "highest_NQR_line_MHz": 1.94}, "O9": {"Vzz_1e21_V_per_m2": 7.92, "asymmetry": 0.22, "isotope": "17O", "quadrupole_coupling_size_MHz": 4.9, "highest_NQR_line_MHz": 1.46}}}, "structure": {"cell": {"a": 14.863, "b": 8.807, "c": 10.333, "beta": 96.13}, "sites": [["Cu", "4e", 0, 0.1687, 0.25], ["Cu", "8f", 0.1505, 0.1645, 0.7646], ["Cu", "8f", 0.1641, 0.3051, 0.0511], ["Zn", "8f", 0.0194, 0.3432, 0.5367], ["Zn", "8f", 0.2016, 0.1379, 0.4195], ["Te", "4a", 0, 0, 0], ["Te", "8f", 0.1584, 0.492, 0.2995], ["O", "8f", 0.071, 0.1545, 0.4202], ["O", "8f", 0.0704, 0.1711, 0.9477], ["O", "8f", 0.0754, 0.0093, 0.6611], ["O", "8f", 0.0754, 0.4961, 0.4287], ["O", "8f", 0.0983, 0.3321, 0.1994], ["O", "8f", 0.0988, 0.3496, 0.6953], ["O", "8f", 0.2183, 0.3318, 0.8864], ["O", "8f", 0.237, 0.3515, 0.4001], ["O", "8f", 0.2492, 0.4733, 0.1698]], "relaxed_in": "r²SCAN+U (U = 3 eV on Cu)", "starting_structure": "a calculated one from the Materials Project"}, "ground_state": {"method": "r²SCAN+U", "program": "dft", "energy_above_hull_meV_per_atom": 27, "magnetic_order": "antiferromagnetic", "kind_of_order_is_decided_in_this_method": false}, "notes_on_the_results": {"notes": ["By Löwdin's projections, Cu1's d orbitals hold 9.24 electrons, and dxy + dx²−y² − (dxz + dyz)/2 − dz² is +0.71, with z along the axis of Vzz; Cu2's d orbitals hold 9.26 electrons, and dxy + dx²−y² − (dxz + dyz)/2 − dz² is −0.67, with z along the axis of Vzz; Cu3's d orbitals hold 9.27 electrons, and dxy + dx²−y² − (dxz + dyz)/2 − dz² is −0.60, with z along the axis of Vzz. These counts move charge from anions to cations, so they compare only between sites with like neighbours, and to about 0.03 electron. A positive imbalance makes Vzz more positive, but uneven p orbitals, which aren't counted, often outweigh it.", "Where the asymmetry is near 1, Vzz's sign and axis say little.", "The remaining notes are on the crystal's structure and ground state.", "The magnetic order is undecided, since the lowest states are too close to rank with confidence.", "The electrons with a U may settle in several states, and this is the lowest that a search found in this cell."]}, "run_times": {"this_property": ["r²SCAN+U single point with electric field gradients (60 atoms, 60 k-points, spin-polarised): 5.8 min on 16 vCPUs (AMD EPYC).", "r²SCAN+U single point (60 atoms, 60 k-points, spin-polarised): 6.1 min on 16 vCPUs (AMD EPYC).", "Together these used 3.2 vCPU-hours."]}}